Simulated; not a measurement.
{"formula": "FeCoGaAl", "space_group": "I-4m2", "property": "magnetic ordering temperature, exchange couplings and magnons", "method": {"name": "r²SCAN linear response, with a classical Monte Carlo", "program": "The DFT code and UppASD 6.0.2"}, "notes": ["The spins are turned slightly, with all the electrons free to relax, and the energy is mapped on E = −Σ J e·e over pairs of unit vectors, so a positive J favours parallel spins.", "The Curie–Weiss temperature is much rougher than an ordering temperature, and can have the wrong sign where couplings compete.", "A coupling's neighbours are the number of such pairs that an atom of its first site has, on average.", "The remaining notes are on the crystal's structure and ground state.", "r²SCAN puts the magnetic metals Cr, Fe and Co too low in energy beside many of their compounds, so one that has been made can seem unstable, most of all where that element is among its competing phases.", "r²SCAN can give a metal moments that are too large, or that the real one lacks, and can choose the wrong order."], "caution": "Some of these results are doubtful; see the notes after them.", "values": {"neel_temperature_K": 603, "mean_field_temperature_K": 756, "curie_weiss_temperature_K": -184, "model_keeps_the_order": true, "magnon_bandwidth_meV": 461, "fastest_magnon_speed_km_per_s": 100, "slowest_magnon_speed_km_per_s": 45, "mean_spins_with_what_they_induce_μB": {"Fe": 1.95, "Co": 0.6}, "chief_couplings": [{"pair": "Fe–Co", "distance_Å": 2.76, "neighbours": 4, "spins": "opposed", "J_meV": -6.3}, {"pair": "Fe–Co", "distance_Å": 3.16, "neighbours": 2, "spins": "parallel", "J_meV": 14.5}, {"pair": "Fe–Fe", "distance_Å": 3.9, "neighbours": 4, "spins": "parallel", "J_meV": 11.8}, {"pair": "Fe–Fe", "distance_Å": 4.19, "neighbours": 8, "spins": "opposed", "J_meV": -14.1}, {"pair": "Fe–Fe", "distance_Å": 6.31, "neighbours": 2, "spins": "parallel", "J_meV": 8.5}, {"pair": "Co–Co", "distance_Å": 3.9, "neighbours": 4, "spins": "parallel", "J_meV": -4.4}, {"pair": "Co–Co", "distance_Å": 4.19, "neighbours": 8, "spins": "opposed", "J_meV": -7.7}]}, "structure": {"cell": {"a": 3.903, "c": 6.315}, "sites": [["Fe", "2a", 0, 0, 0], ["Co", "2b", 0, 0, 0.5], ["Ga", "2c", 0, 0.5, 0.25], ["Al", "2d", 0, 0.5, 0.75]], "relaxed_in": "r²SCAN", "starting_structure": "a calculated one from the Alexandria database"}, "ground_state": {"method": "r²SCAN", "program": "dft", "energy_above_hull_meV_per_atom": 101, "magnetic_order": "antiferromagnetic"}, "notes_on_the_results": {"notes": ["In this calculation it is a metal.", "All of one atom's couplings add up to: Fe +232, Co +101 meV. In such a sum each counts as positive where it favours this order. The model fades them out between 12 and 24 Å, and each sum is of the faded ones, though the chief couplings are given whole. In the model, parallel spins lie 115 meV per spin above this order, with the structure held.", "In the model this order is stable against every small turn, so no spiral, canting or other order lies lower.", "Pairs with the small moments of Co carry 56% of the couplings. Such moments change their size as they turn, which the model leaves out, so the temperatures are rough.", "The magnons are from linear spin-wave theory without anisotropy. The higher magnons would be broadened by the electrons' spin flips.", "The response is on a k-mesh of 1,000 points, with a smearing of 0.1 eV.", "A metal's distant couplings converge slowly. In our test on 142 metals of up to 16 atoms, by the force theorem, a k-mesh 1.5 times as fine, with the couplings faded out by 36 Å, changed the mean-field temperature by a median 1%. It changed those stiffnesses and magnon speeds that we would give as values by a median 3%, and one in ten by over 14%, and it reversed the order's stability against small turns in 9 of the metals.", "The remaining notes are on the crystal's structure and ground state.", "The crystal's relaxation began in space group F-43m with 4 atoms in the primitive cell, and didn't keep that symmetry.", "Against the structure on which the magnetic orders were first compared, the lowest one's relaxation strains the crystal by up to 9.7%."]}, "run_times": {"this_property": ["r²SCAN single point (8 atoms, 150 k-points, spin-polarised, light settings): 6 s on 4 vCPUs (Intel Xeon).", "r²SCAN single point with exchange couplings (8 atoms, 1,000 k-points, spin-polarised): 11 min on 8 vCPUs (Intel Xeon).", "UppASD, classical Heisenberg Monte Carlo temperature scan with the model's ground state and spin waves (4 spins and 4,860 couplings per cell, supercells of some thousands of spins): 7.3 min on 4 vCPUs (AMD EPYC).", "Together these used 2.0 vCPU-hours."]}}